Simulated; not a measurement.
{"formula": "RbK4Br5", "space_group": "Immm", "property": "spin–orbit splittings at the band edges", "method": {"name": "r²SCAN with spin–orbit coupling", "program": "dft", "known_error": "In our tests on 11 semiconductors with no atom heavier than tellurium, r²SCAN's split-off energies were typically 5% under the measured ones (in Carrier and Wei, arXiv:cond-mat/0403409), while its gaps are usually too narrow, and its spin splittings have had only one test against measurement (Sakano et al., arXiv:1205.3005)."}, "notes": ["The bands, and so the gap, were made self-consistent with spin–orbit coupling, with no atom moved.", "The crystal has an inversion, which with time reversal keeps every level twofold, so no band's spins are split.", "The remaining notes are on the crystal's structure and ground state.", "The gap of a halide in r²SCAN+rVV10 is typically 25 to 35% too narrow, by our tests."], "caution": "Some of these results are doubtful; see the notes after them.", "values": {"r²SCAN_gap_without_the_coupling_eV": 5.1, "r²SCAN_gap_with_the_coupling_eV": 4.94, "valence_top_at": "Γ", "conduction_bottom_at": "Γ", "valence_spin_splitting_meV": 0, "valence_spin_splitting_coefficient_α_eV_Å": 0, "conduction_spin_splitting_meV": 0, "conduction_spin_splitting_coefficient_α_eV_Å": 0}, "structure": {"cell": {"a": 4.663, "b": 6.614, "c": 23.363}, "sites": [["Rb", "2a", 0, 0, 0], ["K", "4i", 0, 0, 0.2025], ["K", "4i", 0, 0, 0.3993], ["Br", "2d", 0.5, 0, 0.5], ["Br", "4j", 0.5, 0, 0.1052], ["Br", "4j", 0.5, 0, 0.301]], "relaxed_in": "r²SCAN+rVV10", "starting_structure": "a calculated one from the Alexandria database"}, "ground_state": {"method": "r²SCAN+rVV10", "program": "dft", "energy_above_hull_meV_per_atom": 4, "magnetic_order": "none"}, "notes_on_the_results": {"notes": ["Without the coupling, the valence edge at Γ has three levels within 6.9 meV. With it, the second pair of levels there lies 2.8 meV lower than the first, and the third 261 meV lower. The closest fit to one threefold level has a split-off energy of 260 meV. That doesn't count as a value, since without the coupling another level lies only 239 meV beyond them, and may be among those pairs.", "Without the coupling, the conduction edge isn't a threefold level that lies clear of the other bands, so it gets no split-off energy."]}, "run_times": {"this_property": ["r²SCAN single point, 2 runs (10 atoms): 12 s (25 k-points) and 25 s (120 k-points) on 4 vCPUs (Intel Xeon).", "r²SCAN single point with band energies, 2 runs (10 atoms, 25 k-points): 12 s (bands at 4 k-points) and 18 s (bands at 59 k-points) on 4 vCPUs (Intel Xeon).", "r²SCAN+SOC single point with band energies (10 atoms, 25 k-points, with a search for the band edges over many further k-points): 11 s on 16 vCPUs (Intel Xeon).", "Together these used 7.4 vCPU-minutes."]}}